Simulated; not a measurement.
{"formula": "AlSb2Se2Cl4", "space_group": "P-1", "property": "relaxed structure and formation energy", "method": {"name": "r²SCAN+rVV10", "program": "dft", "known_error": "On crystals of molecules or chains in our tests, it missed measured formation enthalpies by 0.07 eV per atom and volumes by 3% on average. Its competing phases and elements may have used any of our builds. Put on one zero, their energies agreed within 0.13 meV per atom in nine of ten, but about one magnetic run in fifty ended in another state."}, "notes": ["A learned potential took the relaxation's first steps, and DFT finished it. No distortion of lower symmetry was looked for, except any that an order of spins or orbitals brings, so the crystal may be unstable against one.", "The values with spin–orbit coupling rest on a further run, with no atom moved. All the others leave it out.", "The hull is built from a list of measured and predicted phases of these elements, in the same method. Most of those were relaxed by a learned potential and then loosely by DFT, which in a few left the potential's cell as it was.", "A label such as Al1 counts that element's sites, in the structure's order.", "The formation energy is relative to fcc Al, rhombohedral Sb, trigonal Se and Cl₂ molecules.", "Our list of phases has no other structure of this formula, so none was compared.", "The gap in r²SCAN+rVV10 is typically 20 to 30% too narrow, by our tests."], "values": {"formation_energy_eV_per_atom": -1.099, "energy_above_hull_meV_per_atom": 0, "cohesive_energy_eV_per_atom": 3.32, "band_gap_eV": 1.3, "gap_is_direct": false, "least_direct_gap_eV": 1.44, "density_g_per_cm3": 3.63, "volume_Å3_per_atom": 28.97, "magnetic_order": "none", "formation_energy_with_spin_orbit_eV_per_atom": -1.095, "band_gap_with_spin_orbit_eV": 1.21, "least_direct_gap_with_spin_orbit_eV": 1.32, "dimensions_of_bonding": 1, "is_polar": false, "nearest_neighbours_Å": {"Al–Cl": 2.13, "Sb–Se": 2.62}, "neighbours": {"Al1 and Al2": "4 Cl at 2.13 to 2.17 Å [AlCl₄ tetrahedron, angles 106 to 115°]", "Sb1 and Sb4": "4 Se at 2.62 to 3.06 Å and 2 Cl at 3.24 to 3.30 Å [more Cl from 3.46 Å]", "Sb2": "2 Se at 2.64 and 2.67 Å (90° apart), 1 Sb at 2.94 Å and 1 Cl at 3.07 Å [SbSe₂Cl, flat, with angles of 77, 90 and 167°; 1 more Cl at 3.38 Å]", "Sb3": "2 Se at 2.63 and 2.67 Å (88° apart), 1 Sb at 2.94 Å and 2 Cl at 3.13 and 3.23 Å [SbSe₂Cl₂, with angles of 76 to 174°]", "Se1 and Se3": "3 Sb at 2.63 to 2.91 Å", "Se2 and Se4": "3 Sb (2 at 2.62 to 2.67 and 1 at 2.99 to 3.06 Å, the nearest two 89° apart)", "Cl1": "1 Al at 2.13 Å", "Cl2, Cl3, Cl4, Cl5, Cl6, Cl7 and Cl8": "1 Al at 2.13 to 2.17 Å and 1 Sb at 3.07 to 3.30 Å (Al–Cl–Sb 92 to 154°)"}, "shortest_distances_of_other_pairs_Å": {"Al–Sb": 3.94}, "lowest_mixture_of_other_formulas": [{"formula": "AlSb5Se5Cl4", "space_group": "P-1", "share_of_atoms": 0.417, "formation_energy_eV_per_atom": -0.756, "structure_is_from": "the Materials Project"}, {"formula": "AlCl3", "space_group": "C2/m", "share_of_atoms": 0.333, "formation_energy_eV_per_atom": -1.856, "structure_is_from": "the Materials Project"}, {"formula": "SbSeCl", "space_group": "Pnma", "share_of_atoms": 0.25, "formation_energy_eV_per_atom": -0.659, "structure_is_by_analogy": true}], "energy_above_that_mixture_meV_per_atom": -1}, "structure": {"cell": {"a": 9.108, "b": 11.259, "c": 11.51, "alpha": 68.23, "beta": 78.08, "gamma": 73.24}, "sites": [["Al", "2i", 0.1018, 0.1811, 0.4766], ["Al", "2i", 0.1848, 0.6806, 0.9515], ["Sb", "2i", 0.2895, 0.5609, 0.493], ["Sb", "2i", 0.34, 0.9839, 0.932], ["Sb", "2i", 0.4285, 0.1457, 0.6733], ["Sb", "2i", 0.4315, 0.3723, 0.8394], ["Se", "2i", 0.2288, 0.3482, 0.7214], ["Se", "2i", 0.3518, 0.7844, 0.262], ["Se", "2i", 0.3716, 0.1476, 0.0394], ["Se", "2i", 0.4894, 0.6006, 0.6008], ["Cl", "2i", 0.0095, 0.8376, 0.991], ["Cl", "2i", 0.1151, 0.8262, 0.5619], ["Cl", "2i", 0.1059, 0.3852, 0.4251], ["Cl", "2i", 0.1078, 0.0934, 0.6777], ["Cl", "2i", 0.1044, 0.5806, 0.86], ["Cl", "2i", 0.2736, 0.5416, 0.1223], ["Cl", "2i", 0.3007, 0.0961, 0.3739], ["Cl", "2i", 0.3746, 0.7599, 0.8294]], "relaxed_in": "r²SCAN+rVV10", "before_relaxation": {"source": "a calculated one from the Materials Project", "space_group": "P-1", "cell": {"a": 9.428, "b": 11.586, "c": 11.928, "alpha": 67.99, "beta": 78.16, "gamma": 72.81}, "sites": [["Al", "2i", 0.1075, 0.1839, 0.4773], ["Al", "2i", 0.1881, 0.6818, 0.9567], ["Sb", "2i", 0.2942, 0.5589, 0.4941], ["Sb", "2i", 0.3452, 0.9877, 0.929], ["Sb", "2i", 0.4355, 0.1468, 0.676], ["Sb", "2i", 0.4401, 0.3701, 0.8342], ["Se", "2i", 0.2401, 0.3473, 0.7211], ["Se", "2i", 0.3494, 0.784, 0.264], ["Se", "2i", 0.3772, 0.1487, 0.0328], ["Se", "2i", 0.4887, 0.5987, 0.5983], ["Cl", "2i", 0.0103, 0.8382, 0.9801], ["Cl", "2i", 0.1057, 0.8194, 0.5586], ["Cl", "2i", 0.1077, 0.3833, 0.4296], ["Cl", "2i", 0.1247, 0.0935, 0.671], ["Cl", "2i", 0.1247, 0.575, 0.8692], ["Cl", "2i", 0.2641, 0.5541, 0.1295], ["Cl", "2i", 0.2948, 0.0972, 0.3751], ["Cl", "2i", 0.376, 0.7562, 0.8436]]}}, "notes_on_the_results": {"notes": ["Through its 4 Cl, Al1 shares corners with 4 Sb. Through its 4 Cl, Al2 shares corners with 3 Sb. Through their 4 Se and 2 Cl, Sb1 and Sb4 each share edges with 3 Sb, and corners with 2 Al and 2 Sb (Sb–Se–Sb 98 to 106°). Through its 2 Se and 1 Cl, Sb2 shares an edge with 1 Sb, and corners with 1 Al and 2 Sb (Sb–Se–Sb 98 to 106°). Through its 2 Se and 2 Cl, Sb3 shares an edge with 1 Sb, and corners with 2 Al and 2 Sb (Sb–Se–Sb 101 to 102°).", "The strongest bonds, judged by their lengths, form chains and separate AlCl₄ groups, and the shortest contact between those is Sb–Cl at 3.07 Å.", "The relaxed crystal is itself among the listed phases, one from the Materials Project, and the Materials Project or the COD lists a sample in its space group.", "No moments survive from a start with parallel spins.", "The band gap is indirect, from the zone-boundary point k = (0, 0.5, 0) to the zone-boundary point k = (0, 0.5, 0.5). At their nearest, the two edges' k-points lie 0.30 Å⁻¹ apart. The least direct gap lies at a point near k = (0.07, −0.33, 0.29). Here k is in the reciprocal axes of the conventional cell."]}, "run_times": {"relaxation_and_ground_state": ["The learned potential PET-MAD, first guess at the structure, which DFT may not use (36 atoms): 18 s on 4 vCPUs (AMD EPYC).", "r²SCAN+rVV10 single point, 2 runs (36 atoms): 6 s (8 k-points) and 21 s (12 k-points, spin-polarised) on 16 vCPUs (AMD EPYC).", "r²SCAN+rVV10 relaxation, 2 runs (36 atoms): 31 s (36 k-points, 2 steps) and 45 s (12 k-points, 10 steps) on 16 vCPUs (AMD EPYC).", "r²SCAN+rVV10 single point with band energies, 3 runs (36 atoms, 12 k-points): from 15 s (bands at 30 k-points) to 77 s (bands at 82 k-points) on 16 vCPUs (AMD EPYC), summing to 2.4 min.", "r²SCAN+rVV10+SOC single point with band energies (36 atoms, 8 k-points, bands at 15 k-points): 55 s on 16 vCPUs (AMD EPYC).", "Together these used 81 vCPU-minutes."]}}